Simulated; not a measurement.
{"formula": "InTaO4", "space_group": "P2/c", "property": "point defect", "of": {"defect": "interstitial H"}, "method": {"name": "DD-RSH-CAM supercell at one k-point, with the atoms held where r²SCAN left them after a search in PBEsol, and corrected for its size", "program": "VASP 6.6.1, with our DFT code for the band gap and the permittivities, and pydefect 0.10.1 for the correction", "known_error": "This sort of defect wasn't checked systematically, but donors' levels deeper than 0.1 eV were 0.4 eV from measured ones on average, and anion vacancies' 0.2 eV."}, "notes": ["Charges from +1 to −1 were calculated, in a supercell of 96 atoms whose images lie 11.3 Å apart. There, at one mean-value k-point, away from Γ, VASP relaxed twelve defect structures with PBEsol, and then, with r²SCAN, the best at each charge that the defect held. A relaxation stops, often at its first step in the second functional, once it is predicted to gain under 4 meV more in the first or 8 meV in the second, and that gain is counted. One that runs out of steps may have up to 50 meV left. The size correction (after Kumagai and Oba) uses a static permittivity of 15 to 21 by axis.", "VASP then ran DD-RSH-CAM on three of the defect's structures and on the perfect cell, with the atoms held. Those are the states that were stable in r²SCAN or might become so, and the hybrid hasn't tested any other charge. The valence-band top is the perfect cell's highest level, moved by r²SCAN's step from its k-point to the true top, and the gap of 6.5 eV is DD-RSH-CAM's by our DFT code. These values leave out spin–orbit coupling, which hardly changes the ground state's gap. DD-RSH-CAM's share of exact exchange falls from 100% at short range to 22% at long range, which is the inverse of the crystal's electronic permittivity, and is half way between at 0.3 Å. Where a band edge is made of d levels whose shell isn't full, DD-RSH-CAM's gap can be far too wide: by 1 to 3 eV in the monoxides from MnO to NiO (Liu et al., 2020, J. Phys.: Condens. Matter 32, 015502). In our tests it is 0.7 eV too wide in TiO₂, whose shell is empty, and in LiCoO₂, whose cobalt has no moment, it is 6.5 eV where HSE06 gives 4.2.", "Only its likeliest places were calculated, so a lower one may have been missed. Only the nearest neighbours are listed, so longer bonds may be left out.", "The remaining notes are on the crystal's structure and ground state.", "In a wide-gap oxide of Ti, V, Nb, Ta, Mo or W, the gap in r²SCAN is typically 0 to 15% below the measured edge of absorption, by our tests."], "structure": {"cell": {"a": 4.842, "b": 5.799, "c": 5.168, "beta": 91.31}, "sites": [["In", "2e", 0, 0.1771, 0.25], ["Ta", "2f", 0.5, 0.6732, 0.25], ["O", "4g", 0.2404, 0.1202, 0.5993], ["O", "4g", 0.2856, 0.397, 0.0633]], "relaxed_in": "r²SCAN", "starting_structure": "a measured one from the Crystallography Open Database"}, "values": {"host_band_gap_eV": 6.51, "stable_charges": [1, 0, -1], "transition_levels": [{"charges": "+1/0", "above_valence_band_eV": 5.6, "below_conduction_band_eV": 0.9}, {"charges": "0/-1", "above_valence_band_eV": 6.04, "below_conduction_band_eV": 0.46}]}, "ground_state": {"method": "r²SCAN", "program": "our DFT code", "energy_above_hull_meV_per_atom": 0, "magnetic_order": "none"}, "notes_on_the_results": {"notes": ["As the Fermi level rises through the gap, the defect's charge goes from +1 to 0, then −1. (+1/0) lies 5.60 eV above the valence-band top and 0.90 eV below the conduction-band bottom. (0/−1) lies 6.04 eV above the valence-band top and 0.46 eV below the conduction-band bottom.", "Counting from the valence-band top, the study from r²SCAN's energies, in HSE06's gap of 5.3 eV, has (+1/0) at 4.58 eV; (0/−1) unsettled at 4.96 eV. That puts (+1/0) 0.72 eV below HSE06's conduction-band bottom. That study's energy at a charge of 0 isn't plain r²SCAN's, whose self-interaction tends to spread a carrier. The trapped electron's energy is taken from its orbital, as calculated in the same structure without that carrier.", "At a charge of +1, it has 1 O at 1.02 Å. At a charge of 0, with one unpaired electron and 77% of the atoms' spin on one Ta, it has 1 O at 1.00 Å. At a charge of −1, it has 2 Ta at 1.93 Å and 4 O at 1.99 to 2.20 Å, and one O atom has moved 0.7 Å away from it.", "With self-interaction taken out, the study in r²SCAN traps an electron 0.72 eV from the conduction-band bottom, at a charge of 0. Methods can differ by half an eV or more on such a carrier, even on one structure."]}, "run_times": {"this_property": ["Our DFT code, r²SCAN DFPT permittivity and Born charges with their ground state (12 atoms, 72 k-points, further k-points of its own for the field's response): 11 s on 16 vCPUs (Intel Xeon).", "Our DFT code, RPA@r²SCAN dielectric matrix at one q-point with its ground state (12 atoms, 4 k-points, 1,302 empty bands, 150 eV screening cutoff): 17 s on 16 vCPUs (AMD EPYC).", "Our DFT code, DD-RSH-CAM single point (12 atoms, 36 k-points): 28 s on 16 vCPUs (AMD EPYC).", "Our DFT code, DD-RSH-CAM's screened stand-in single point with band energies (12 atoms, 36 k-points, bands at 8 k-points): 66 s on 16 vCPUs (AMD EPYC).", "Our DFT code, r²SCAN single point (12 atoms, 72 k-points): 6 s on 4 vCPUs (AMD EPYC 9R45).", "Our DFT code, HSE06 single point with band energies (12 atoms, 36 k-points, bands at 8 k-points): 49 s on 16 vCPUs (AMD EPYC).", "Our DFT code, r²SCAN single point with band energies (12 atoms, 128 k-points, bands at 4 k-points): 11 s on 4 vCPUs (AMD EPYC).", "Our DFT code, r²SCAN DFPT Γ-point phonons, permittivity and Born charges with their ground state (12 atoms, 72 k-points, further k-points of its own for the field's response): 18 s on 16 vCPUs (AMD EPYC).", "pydefect, finite-size charge corrections, 22 runs: 2 to 5 s each on 4 vCPUs (AMD EPYC), summing to 54 s.", "Its runs, timed or not, include those on the perfect crystal, and the semilocal search for the defect's structures."]}}